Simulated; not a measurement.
{"formula": "SrMn3(P2O7)2", "space_group": "P2_1/c", "property": "lattice thermal conductivity", "of": {"temperature_K": 300}, "method": {"name": "the phonons' Boltzmann equation with three-phonon, four-phonon and isotope scattering but none by spins, and wave-like tunnelling between branches, on forces from r²SCAN+U", "program": "The DFT code, phono3py 4.13 and FourPhonon 1.3, with our own scripts for the force constants", "known_error": "In our test of r²SCAN near 300 K on 44 crystals that are bonded in three dimensions, it lay typically 13% above single crystals' measured values and 50% above polycrystals', and one in ten was off by a factor of 2. None of those was a metal or a magnet, or held hydrogen."}, "notes": ["The conductivity is a mean over directions, for the perfect lattice as it is at 0 K, whether or not that survives to this temperature.", "The force constants were fitted to the forces in 70 randomly displaced supercells, with Born charges found by perturbation theory with PBEsol+U, on the crystal as relaxed in that, with a U of 3.9 eV on Mn.", "The forces are those of the ferrimagnetic state that was calculated, at 0 K. Heat that the spins carry is left out, and so is their scattering of phonons. That scattering would lower the lattice's part, above all where the spins are disordered. In our test at 300 K, MnF₂, MnO and MnTe, and NiO and Fe₂O₃ with a U, came out at 0.7 to 1.4 times their measured conductivities, but Cr₂O₃ at 3.4 times.", "The strongest bonds set the cubic forces' share, which says little of a loosely held atom.", "The carriers' medians are weighted by the heat that each mode carries, and that of the free path needn't be the product of the other two. These medians follow whichever modes still carry the heat, so more scattering can raise them.", "Branches are counted from the lowest at each wavevector.", "The phonons' mesh has 125 wavevectors, and a listed mode's share of the heat is that of all its equivalent wavevectors together. The modes nearest Γ also stand for the longer waves that the mesh misses, so their shares, and those of the lowest frequencies, depend on the mesh.", "Tunnelling between branches is in the conductivity, and is left out of the shares of the heat and of the medians.", "An element's sites are numbered in the order in which the structure lists them.", "The heat capacity and the diffusivity too are the vibrations' alone.", "Wavevectors q are in the reciprocal axes of the conventional cell.", "The remaining notes are on the crystal's structure and ground state.", "In our tests on oxides of divalent Mn or Ni, the gap in r²SCAN with a U was mostly too narrow, by up to 1.8 eV.", "r²SCAN+U can choose the wrong magnetic order, or give one to a crystal that really has none."], "caution": "The crystal's structure or ground state is in some doubt; see the notes after the results.", "structure": {"cell": {"a": 7.69, "b": 7.819, "c": 9.662, "beta": 111.68}, "sites": [["Sr", "2a", 0, 0, 0], ["Mn", "2b", 0.5, 0, 0], ["Mn", "4e", 0.3078, 0.1201, 0.4668], ["P", "4e", 0.106, 0.061, 0.7044], ["P", "4e", 0.3803, 0.7044, 0.1925], ["O", "4e", 0.0889, 0.5212, 0.8], ["O", "4e", 0.1213, 0.1833, 0.5884], ["O", "4e", 0.1819, 0.6227, 0.1776], ["O", "4e", 0.2298, 0.117, 0.864], ["O", "4e", 0.3309, 0.8735, 0.1113], ["O", "4e", 0.4666, 0.5815, 0.1132], ["O", "4e", 0.4907, 0.7143, 0.359]], "relaxed_in": "r²SCAN+U (U = 1.7 eV on Mn)", "starting_structure": "a measured one from the Crystallography Open Database"}, "values": {"conductivity_W_per_m_K": 2.4, "conductivity_by_axis_W_per_m_K": {"a": 2.5, "b": 2.1, "c": 2.5}, "isotopically_pure_conductivity_W_per_m_K": 2.4, "conductivity_in_100_nm_grains_W_per_m_K": 1.9, "conductivity_by_axis_within_one_100_nm_grain_W_per_m_K": {"a": 2.0, "b": 1.8, "c": 2.0}, "frequency_below_which_heat_is_carried_in_100_nm_grains_cm-1": {"50%": 64, "90%": 181}, "percent_of_heat_by_the_lowest_three_branches_in_100_nm_grains": 66, "lattice_thermal_diffusivity_mm2_per_s": 1.0, "isochoric_heat_capacity_MJ_per_m3_K": 2.27, "heat_carriers": {"median_free_path_nm": 23, "median_speed_km_per_s": 3.0, "median_lifetime_ps": 6.3, "percent_of_heat_capacity_that_carries_half_the_heat": 0.59}, "frequency_below_which_heat_is_carried_cm-1": {"50%": 58, "90%": 160}, "percent_of_heat_by_frequency_cm-1": {"0 to 50": 32, "50 to 75": 37, "75 to 100": 10, "100 to 125": 6, "125 to 150": 4, "150 to 175": 3, "175 to 200": 2, "200 to 225": 1, "over 225": 5}, "percent_of_heat_by_branch": {"1": 25, "2": 25, "3": 23, "4": 1, "5": 2, "6": 2, "7 to 132": 23}, "modes_that_carry_the_most_heat": [{"branch": 3, "at": "q = (0, 0, 1/5)", "equivalent_wavevectors": 2, "frequency_cm-1": 51, "speed_km_per_s": 6.7, "lifetime_ps": 14, "percent_of_heat": 6.1}, {"branch": 3, "at": "q = (1/5, 0, 0)", "equivalent_wavevectors": 2, "frequency_cm-1": 55, "speed_km_per_s": 5.5, "lifetime_ps": 7.9, "percent_of_heat": 3.0}, {"branch": 2, "at": "q = (1/5, 0, −1/5)", "equivalent_wavevectors": 2, "frequency_cm-1": 35, "speed_km_per_s": 3.5, "lifetime_ps": 20, "percent_of_heat": 2.9}, {"branch": 3, "at": "q = (1/5, 1/5, −1/5)", "equivalent_wavevectors": 4, "frequency_cm-1": 75, "speed_km_per_s": 4.8, "lifetime_ps": 6.3, "percent_of_heat": 2.9}, {"branch": 3, "at": "q = (1/5, 0, −1/5)", "equivalent_wavevectors": 2, "frequency_cm-1": 58, "speed_km_per_s": 5.7, "lifetime_ps": 7.4, "percent_of_heat": 2.9}, {"branch": 2, "at": "q = (0, 1/5, 0)", "equivalent_wavevectors": 2, "frequency_cm-1": 31, "speed_km_per_s": 3.5, "lifetime_ps": 17, "percent_of_heat": 2.7}, {"branch": 1, "at": "q = (0, 1/5, 1/5)", "equivalent_wavevectors": 4, "frequency_cm-1": 37, "speed_km_per_s": 3.1, "lifetime_ps": 13, "percent_of_heat": 2.4}, {"branch": 3, "at": "q = (0, 1/5, 1/5)", "equivalent_wavevectors": 4, "frequency_cm-1": 68, "speed_km_per_s": 4.8, "lifetime_ps": 5.0, "percent_of_heat": 2.3}], "heat_capacity_weighted_anharmonic_linewidth_percent_of_frequency": 2.3, "cubic_forces_at_classical_thermal_displacements_percent_of_harmonic": 13, "four_phonon_percent_of_heat_carrying_phonons_scattering": 7, "tunnelling_percent_of_conductivity": 19}, "ground_state": {"method": "r²SCAN+U", "program": "dft", "energy_above_hull_meV_per_atom": 0, "magnetic_order": "ferrimagnetic", "kind_of_order_is_decided_in_this_method": false}, "notes_on_the_results": {"notes": ["The conductivity would be 7% higher without four-phonon scattering, and 1% higher in the relaxation-time approximation.", "Our own correction for the longest sound waves, which phono3py's mesh samples poorly, gives 16% of the conductivity.", "The grains' walls are taken to scatter every phonon. The conductivity in grains includes 0.46 W/(m K) of tunnelling, which was calculated again with the walls' scattering added to the modes' widths. The values by axis within one grain include tunnelling.", "Tunnelling isn't calculated again for the mean values without four-phonon scattering and with one isotope of each element, but is held at 0.46 W/(m K).", "By the fitted force constants, the lowest optical mode at Γ is 76 cm⁻¹, with 58% of its kinetic energy on Sr, 17% on O and 15% on Mn; and the lowest mode of the waves that double the cell, at q = (0, 0, 1/2), is 61 cm⁻¹, with 36% of its kinetic energy on O, 23% on Sr, 22% on Mn (15% on Mn2) and 18% on P. A mode can be low because its atoms are heavy, so these shares needn't show which atom is held most loosely.", "A separate calculation of its harmonic spectrum, by frozen waves, found no imaginary mode at its own wavevectors.", "The remaining notes are on the crystal's structure and ground state.", "The magnetic order is undecided, since the lowest states are too close to rank with confidence.", "The gap depends on the order: in r²SCAN+U and on the same k-points, another state, with opposed spins and no net moment, has a gap that is 0.10 eV wider."]}, "run_times": {"this_property": ["Drawing of randomly displaced supercells: 9 s on 4 vCPUs (Intel Xeon).", "r²SCAN+U single point, 74 runs (spin-polarised): from 18 s (132 atoms, 2 k-points) to 3.4 min (220 atoms, 6 k-points) on 16 vCPUs (AMD EPYC), summing to 76 min.", "PBEsol+U single point, 2 runs (44 atoms, spin-polarised): 15 s (3×3×3 k-mesh) and 29 s (72 k-points) on 16 vCPUs (AMD EPYC).", "PBEsol+U relaxation (44 atoms, 3×3×3 k-mesh, spin-polarised, 6 steps): 26 s on 16 vCPUs (AMD EPYC).", "PBEsol+U single point with band energies, 2 runs (44 atoms, 72 k-points, spin-polarised): 41 s (bands at 31 k-points) and 95 s (bands at 77 k-points) on 16 vCPUs (AMD EPYC).", "PBEsol+U DFPT permittivity and Born charges with their ground state (44 atoms, 3×3×3 k-mesh, further k-points of its own for the field's response, spin-polarised): 2.3 min on 16 vCPUs (AMD EPYC).", "phono3py and FourPhonon, phonon Boltzmann transport with three-phonon scattering and randomly sampled four-phonon processes, after a fit of force constants to given forces (44 atoms, 125 three-phonon q-points): 30 min on 16 vCPUs (AMD EPYC).", "Together these used 30 vCPU-hours."]}}